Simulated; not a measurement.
{"formula": "Sr2LaNbO6", "space_group": "C2/m", "property": "effective masses", "method": {"name": "r²SCAN without spin–orbit coupling or phonons, as the bare bands' conductivity masses, averaged over each edge's carriers at 300 K", "program": "The DFT code and BoltzTraP2 26.3.1", "known_error": "We have no test on bands as narrow as its holes', whose masses depend strongly on the functional, and whose real carriers often hop as small polarons, while in our tests the electrons' masses of 12 semiconductors were 8% off HSE06's."}, "notes": ["A carrier's mass is the harmonic mean over directions.", "The distance to the next band is the least at one k-point, among the states within 0.1 eV of the edge.", "Coordinates of k are in the reciprocal axes of the conventional cell.", "The remaining notes are on the crystal's structure and ground state.", "In a wide-gap oxide of Ti, V, Nb, Ta, Mo or W, the gap in r²SCAN is typically 0 to 15% below the measured edge of absorption, by our tests."], "values": {"electron_mass_mₑ": 1.1, "electron_masses_by_direction_mₑ": {"along b": 0.63, "along c": 0.85, "normal to the bc plane": 13}, "electron_density_of_states_mass_mₑ": 2.3, "effective_density_of_conduction_states_at_300_K_per_cm3": 8.5e+19, "conduction_bottom_at": "Γ", "distance_to_the_next_conduction_band_eV": 0.25, "hole_mass_mₑ": 3.5, "hole_masses_by_direction_mₑ": {"at 4° from the normal to the bc plane": 2.2, "at 4° from c": 3.8, "along b": 6.2}, "hole_density_of_states_mass_mₑ": 4.0, "effective_density_of_valence_states_at_300_K_per_cm3": 2e+20, "valence_top_at": "zone-boundary point k = (0, 0, 0.5)", "distance_to_the_next_valence_band_eV": 0.05}, "structure": {"cell": {"a": 10.197, "b": 5.969, "c": 6.018, "beta": 124}, "sites": [["Sr", "4i", 0.2455, 0, 0.7239], ["La", "2a", 0, 0, 0], ["Nb", "2d", 0, 0.5, 0.5], ["O", "4i", 0.2779, 0, 0.1696], ["O", "8j", 0.0631, 0.266, 0.3391]], "relaxed_in": "r²SCAN", "starting_structure": "a calculated one from the Alexandria database"}, "ground_state": {"method": "r²SCAN", "program": "dft", "energy_above_hull_meV_per_atom": 32, "magnetic_order": "none"}, "notes_on_the_results": {"notes": ["The remaining notes are on the crystal's structure and ground state.", "Another structure of this formula, one built by analogy with a form of Sr₂YNbO₆, in space group P2_1/c, lies 16 meV per atom below the crystal."]}, "run_times": {"this_property": ["r²SCAN single point with band energies (10 atoms, 4×4×4 k-mesh, bands at 100 k-points): 34 s on 4 vCPUs (Intel Xeon).", "r²SCAN single point with band energies, 4 runs (10 atoms, 4×4×4 k-mesh): from 5 s (bands at 255 k-points) to 14 s (bands at 320 k-points) on 16 vCPUs, summing to 35 s.", "BoltzTraP2, band interpolation and Boltzmann transport (10 atoms, 8 bands, 606 irreducible k-points): 13 s on 4 vCPUs (AMD EPYC).", "Together these used 12 vCPU-minutes."]}}